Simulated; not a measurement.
{"formula": "Ca3Ti2O7", "space_group": "Cmcm", "property": "electronic permittivity and Born charges", "method": {"name": "HSE06 perturbation theory, with the ions held, on the structure from r²SCAN", "program": "dft", "known_error": "In our tests of HSE06 on 19 crystals without moments, the electronic permittivity was typically 2% from the measured one, and at worst 35% too low."}, "notes": ["The indices and the reflectance, at normal incidence, hold well below the gap and above the vibrations, and the polarisability is by Clausius and Mossotti's relation. A single permittivity is a mean over directions, and the single index and the reflectance follow from the mean electronic permittivity. The principal indices are listed lowest first, and the birefringence is their spread.", "Tensors have x along a and y in the plane of a and b, and a Born tensor is that of the atom at its site's listed position, with a row for each direction of the field. An element's sites are numbered in the structure's order.", "The remaining notes are on the crystal's structure and ground state.", "The gap in r²SCAN is typically 20 to 30% too narrow, by our tests."], "caution": "Some of these results are doubtful; see the notes after them.", "values": {"electronic_permittivity": 4.48, "refractive_index": 2.12, "principal_refractive_indices": [2.102, 2.112, 2.135], "birefringence": 0.033, "reflectance_below_the_gap": 0.128, "electronic_polarisability_Å3_per_formula_unit": 18.3, "electronic_permittivity_tensor": [[4.42, 0, 0], [0, 4.56, 0], [0, 0, 4.46]], "born_charges_e": [{"site": "Ca1", "mean": 2.39, "tensor": [[2.15, 0, 0], [0, 2.55, 0], [0, 0, 2.46]]}, {"site": "Ca2", "mean": 2.46, "tensor": [[2.75, 0.17, 0], [-0.04, 2.37, 0], [0, 0, 2.25]]}, {"site": "Ti", "mean": 6.23, "tensor": [[5.74, 0.52, 0], [-0.41, 6.61, 0], [0, 0, 6.34]]}, {"site": "O1", "mean": -2.84, "tensor": [[-4.63, 0, 0], [0, -2.06, 0], [0, 0, -1.84]]}, {"site": "O2", "mean": -2.87, "tensor": [[-1.68, 0, 0], [0, -3.49, 1.46], [0, 1.58, -3.45]]}, {"site": "O3", "mean": -2.95, "tensor": [[-1.58, 0, 0], [0, -3.68, -1.63], [0, -1.72, -3.58]]}, {"site": "O4", "mean": -2.64, "tensor": [[-3.99, -0.19, 0], [-0.26, -2.05, 0], [0, 0, -1.88]]}]}, "measured": ["Measured on Ca3Ti2O7 (Cmc21): refractive index 2.22 (at 589 nm, greatest principal value, annealed at 1200 C).", "Measured on Ca3Ti2O7 (Cmc21): refractive index 2.16 (at 589 nm, least principal value)."], "structure": {"cell": {"a": 19.218, "b": 5.489, "c": 5.41}, "sites": [["Ca", "4c", 0, 0.2415, 0.25], ["Ca", "8g", 0.1864, 0.2354, 0.25], ["Ti", "8g", 0.1002, 0.7469, 0.25], ["O", "4c", 0, 0.6717, 0.25], ["O", "8e", 0.0839, 0, 0], ["O", "8e", 0.3858, 0, 0], ["O", "8g", 0.1986, 0.8175, 0.25]], "relaxed_in": "r²SCAN", "starting_structure": "a calculated one from the Open Quantum Materials Database"}, "ground_state": {"method": "r²SCAN", "program": "dft", "energy_above_hull_meV_per_atom": 20, "magnetic_order": "none"}, "notes_on_the_results": {"notes": ["The structure's stability wasn't tested in HSE06. In r²SCAN a vibration at Γ is imaginary, at 102i cm⁻¹.", "The remaining notes are on the crystal's structure and ground state.", "Another structure of this formula, one from the Materials Project in space group Cmc2_1, lies 9 meV per atom below the crystal."]}, "run_times": {"this_property": ["HSE06 single point (24 atoms, 24 k-points): 27 s on 16 vCPUs (Intel Xeon).", "HSE06 DFPT permittivity and Born charges with their ground state (24 atoms, 24 k-points, further k-points of its own for the field's response): 3.7 min on 16 vCPUs (Intel Xeon).", "Together these used 66 vCPU-minutes."]}}